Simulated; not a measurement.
{"formula": "Ca4BiAsO", "space_group": "I4mm", "property": "Seebeck coefficient against doping and temperature", "of": {"carriers": "holes"}, "method": {"name": "Boltzmann equation at a constant relaxation time, on HSE06's bands with spin–orbit coupling, as our own script fitted them to its levels and r²SCAN's", "program": "The DFT code and BoltzTraP2 26.3.1", "known_error": "In our only tests with gaps over 1 eV in r²SCAN, on three oxides and TiCoSb, whose gaps reach 2.2 eV, it fell short of all 14 measured coefficients, typically by a third. Our checks add no k-points between the lines that a note describes, so a value can occasionally be off by several times what they show, above all where many bands cross near an edge, as in a supercell."}, "notes": ["Each mass is that of one parabolic band with as many holes and the same conductivity or Seebeck coefficient.", "The values without an axis are for grains of all orientations side by side.", "While one sign of carrier conducts, the coefficient depends on how the relaxation time changes with energy, and not on its length. The second set of values has scattering in proportion to the density of states, which in doped crystals missed measurements by more, nearly always falling short, and sometimes had the wrong sign.", "Doping only moves the Fermi level in the static crystal's bands, which is crude at 10²¹ per cm³. Phonon drag and polarons are left out, and whether the crystal can be so doped or so heated isn't calculated.", "The remaining notes are on the crystal's structure and ground state.", "Without spin–orbit coupling, the gap in r²SCAN of a compound of Pb, Bi or Po can be far wider than the real one, as it is in PbTe and Bi₂Te₃.", "With spin–orbit coupling a gap in r²SCAN is usually too narrow, so it needn't be nearer the real one than the gap without."], "structure": {"cell": {"a": 4.613, "c": 16.346}, "sites": [["Ca", "2a", 0, 0, 0], ["Ca", "2a", 0, 0, 0.348], ["Ca", "4b", 0, 0.5, 0.1556], ["Bi", "2a", 0, 0, 0.8023], ["As", "2a", 0, 0, 0.5283], ["O", "2a", 0, 0, 0.142]], "relaxed_in": "r²SCAN", "starting_structure": "a calculated one from the Open Quantum Materials Database"}, "values": {"net_doping_per_cm3": [1e+18, 1e+19, 1e+20, 1e+21], "seebeck_coefficient_microvolt_per_K": {"300 K": [371, 187, 67, 29], "600 K": [478, 285, 125, 57], "900 K": [547, 352, 178, 82]}, "seebeck_coefficient_with_scattering_by_density_of_states_microvolt_per_K": {"300 K": [310, 128, 21, -4], "600 K": [403, 211, 57, -7], "900 K": [463, 268, 95, -2]}, "seebeck_coefficient_by_axis_microvolt_per_K": {"a": {"300 K": [371, 187, 68, 28], "600 K": [478, 285, 125, 55], "900 K": [547, 352, 177, 80]}, "c": {"300 K": [364, 179, 49, 44], "600 K": [464, 272, 120, 81], "900 K": [550, 356, 196, 107]}}, "conductivity_over_relaxation_time_1e18_per_ohm_m_s": {"300 K": [0.093, 0.89, 6.8, 36], "600 K": [0.076, 0.74, 6.2, 35], "900 K": [0.064, 0.62, 5.5, 33]}, "conductivity_over_relaxation_time_by_axis_1e18_per_ohm_m_s": {"a": {"300 K": [0.13, 1.3, 9.7, 49], "600 K": [0.11, 1.1, 8.8, 48], "900 K": [0.09, 0.89, 7.8, 46]}, "c": {"300 K": [0.016, 0.15, 0.95, 8.6], "600 K": [0.012, 0.12, 0.86, 8.1], "900 K": [0.0097, 0.095, 0.81, 7.6]}}, "undoped_seebeck_coefficient_microvolt_per_K": {"600 K": -32, "900 K": -40}, "undoped_seebeck_coefficient_with_scattering_by_density_of_states_microvolt_per_K": {"600 K": -174, "900 K": -142}, "undoped_seebeck_coefficient_by_axis_microvolt_per_K": {"a": {"600 K": -1, "900 K": -17}, "c": {"600 K": -413, "900 K": -328}}, "undoped_conductivity_over_relaxation_time_1e18_per_ohm_m_s": {"600 K": 1e-05, "900 K": 0.0012}, "undoped_conductivity_over_relaxation_time_by_axis_1e18_per_ohm_m_s": {"a": {"600 K": 1.4e-05, "900 K": 0.0017}, "c": {"600 K": 2.3e-06, "900 K": 0.00028}}, "undoped_carriers_of_each_sign_per_cm3": {"600 K": 64000000000000.0, "900 K": 9200000000000000.0}, "fermi_level_below_the_valence_band_top_eV": {"300 K": [-0.05, 0.03, 0.16, 0.48], "600 K": [-0.16, -0.03, 0.14, 0.46], "900 K": [-0.3, -0.11, 0.1, 0.44]}, "conductivity_mass_in_electron_masses": {"300 K": [0.3, 0.32, 0.42, 0.79], "600 K": [0.37, 0.38, 0.46, 0.81], "900 K": [0.44, 0.45, 0.52, 0.84]}, "seebeck_mass_in_electron_masses": {"300 K": [0.38, 0.4, 0.49, 0.96], "600 K": [0.44, 0.45, 0.51, 0.97], "900 K": [0.51, 0.51, 0.57, 0.95]}, "highest_power_factor_over_relaxation_time_1e10_W_per_m_K2_s": {"300 K": 3.4, "600 K": 11, "900 K": 23}, "doping_at_that_power_factor_per_cm3": {"300 K": 3e+19, "600 K": 1e+21, "900 K": 1e+21}, "seebeck_coefficient_at_that_power_factor_microvolt_per_K": {"300 K": 127, "600 K": 57, "900 K": 82}, "with_a_coefficient_of_at_least_100_microvolt_per_K": {"highest_power_factor_over_relaxation_time_1e10_W_per_m_K2_s": {"600 K": 9.6, "900 K": 20}, "doping_at_that_power_factor_per_cm3": {"600 K": 9e+19, "900 K": 5e+20}, "seebeck_coefficient_at_that_power_factor_microvolt_per_K": {"600 K": 133, "900 K": 100}}, "gap_of_these_bands_eV": 1.3}, "ground_state": {"method": "r²SCAN", "program": "dft", "energy_above_hull_meV_per_atom": 2, "magnetic_order": "none"}, "notes_on_the_results": {"notes": ["The bands are r²SCAN's, corrected by a fit to HSE06's own levels at 66 k-points. Near the edges the fit misses a point that is left out of it by about 6 meV, on average.", "The bands have a gap of 1.30 eV, against a gap of 1.05 eV in r²SCAN with spin–orbit coupling.", "Within 0.3 eV of their top, the valence bands have maxima at Γ (one valley).", "The sums count the calculated bands' states within 1.2 eV of the band edges, with BoltzTraP2's limit on the Fermi function's argument (fd._FD_XMAX) set to 60. For the second set, our script finds the mean squared velocity at each energy in bins of 0.005 meV, on up to eight randomly shifted k-meshes.", "BoltzTraP2 interpolated the bands from 193 k-points that symmetry leaves distinct, and misses further points near the edges by about 1 meV. The crystal's lattice planes lie up to 8.2 Å apart, so each k-point near a band edge was put on a line of 12 across the zone, at right angles to those planes. As a check, the sums were repeated with lines of half as many, and with a Fourier series that is smoother from one line to the next, each time with other random shifts. That changes the given tables of Seebeck coefficients and conductivities by 2% or less, with a coefficient's size taken as at least 86 μV/K and at most 500.", "The undoped values hang on the gap, and the coefficient above all on the assumption that electrons and holes have the same relaxation time. At 600 and 900 K they hold only for a perfect crystal, since a real one's defects can outnumber so few carriers. At 300 K so few carriers cross the gap that they aren't given.", "The highest power factor is sought among the dopings of 10¹⁷ to 10²¹ per cm³ that give the coefficient the carriers' own sign, and leave the Fermi level within 0.5 eV of the gap. At 600 and 900 K it is still rising at one of those limits. At 600 and 900 K its coefficient is under 100 μV/K in size, so the carriers' own conduction of heat would leave a poor thermoelectric."]}, "run_times": {"this_property": ["r²SCAN+SOC single point with band energies, 3 runs (7 atoms, 75 k-points): from 14 s (bands at 30 k-points) to 37 s (bands at 48 k-points) on 16 vCPUs (Intel Xeon), summing to 76 s.", "r²SCAN+SOC single point with band energies, 2 runs (7 atoms, 75 k-points): 32 s (bands at 6 k-points) and 35 s (bands at 8 k-points) on 4 vCPUs (Intel Xeon).", "Gaussian-process model of a hybrid's correction to the bands, 4 runs: 1 to 2 s each on 4 vCPUs (AMD EPYC), summing to 5 s.", "HSE06+SOC single point with band energies, 3 runs (7 atoms, 32 k-points, light settings): from 1.8 min (bands at 22 k-points) to 3.6 min (bands at 18 k-points) on 16 vCPUs (Intel Xeon), summing to 8.2 min.", "r²SCAN+SOC single point with band energies (7 atoms, 75 k-points, bands at 104 k-points): 65 s on 16 vCPUs (Intel Xeon).", "BoltzTraP2, band interpolation and Boltzmann transport, 3 runs (7 atoms, 18 bands): from 22 s to 41 s (both of those: 193 irreducible k-points) on 4 vCPUs (AMD EPYC), summing to 98 s.", "BoltzTraP2, band interpolation and search for valleys (7 atoms, 18 bands, 95 irreducible k-points): 11 s on 4 vCPUs (AMD EPYC).", "Together these used 3.0 vCPU-hours."]}}